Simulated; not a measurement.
{"formula": "Rh2Pt6Zn", "space_group": "C2/m", "property": "relaxed structure and formation energy", "method": {"name": "r²SCAN", "program": "dft", "known_error": "On alloys and other crystals with few anions or none in our tests, it missed measured formation enthalpies by 0.05 eV per atom and volumes by 1.5% on average. Its competing phases and elements may have used any of our builds. Put on one zero, their energies agreed within 0.13 meV per atom in nine of ten, but about one magnetic run in fifty ended in another state."}, "notes": ["A learned potential took the relaxation's first steps, and DFT finished it. No distortion of lower symmetry was looked for, except any that an order of spins or orbitals brings, so the crystal may be unstable against one.", "The values with spin–orbit coupling rest on a further run, with no atom moved and the spins started along c. All the others leave it out.", "The hull is built from a list of measured and predicted phases of these elements, in the same method. Most of those were relaxed by a learned potential and then loosely by DFT, which in a few left the potential's cell as it was.", "In our tests the cohesive energies of 22 transition metals missed by 0.4 eV per atom on average, and a compound carries its elements' errors in proportion.", "The states at the Fermi level are averaged over about 0.1 eV.", "A label such as Pt1 counts that element's sites, in the structure's order.", "The formation energy is relative to fcc Rh, fcc Pt and hcp Zn.", "Our list of phases has no other structure of this formula, so none was compared.", "The magnetic orders were compared without spin–orbit coupling, which is strong on Rh, and can change which is lowest.", "r²SCAN can give a metal moments that are too large, or that the real one lacks, and can choose the wrong order."], "structure": {"cell": {"a": 8.717, "b": 3.884, "c": 8.273, "beta": 108.28}, "sites": [["Rh", "4i", 0.3343, 0, 0.7795], ["Pt", "4i", 0.0012, 0, 0.6763], ["Pt", "4i", 0.3322, 0, 0.1069], ["Pt", "4i", 0.3343, 0, 0.4457], ["Zn", "2a", 0, 0, 0]], "relaxed_in": "r²SCAN", "before_relaxation": {"source": "a calculated one from the Alexandria database", "space_group": "C2/m", "cell": {"a": 8.793, "b": 3.917, "c": 8.332, "beta": 108.3}, "sites": [["Rh", "4i", 0.3359, 0, 0.7807], ["Pt", "4i", 0.0007, 0, 0.6761], ["Pt", "4i", 0.3305, 0, 0.1084], ["Pt", "4i", 0.3348, 0, 0.446], ["Zn", "2a", 0, 0, 0]]}}, "values": {"formation_energy_eV_per_atom": -0.149, "energy_above_hull_meV_per_atom": 37, "cohesive_energy_eV_per_atom": 5.31, "band_gap_eV": 0.0, "states_at_fermi_level_per_eV_per_atom": 1.09, "unenhanced_sommerfeld_coefficient_mJ_per_K2_per_mol_of_atoms": 2.57, "density_g_per_cm3": 18.01, "volume_Å3_per_atom": 14.77, "magnetic_order": "ferromagnetic", "kind_of_order_is_decided_in_this_method": true, "net_moment_μB_per_formula_unit": 2.45, "formation_energy_with_spin_orbit_eV_per_atom": -0.143, "band_gap_with_spin_orbit_eV": 0.0, "states_at_fermi_level_with_spin_orbit_per_eV_per_atom": 1.13, "dimensions_of_bonding": 3, "is_polar": false, "nearest_neighbours_Å": {"Pt–Zn": 2.68, "Pt–Pt": 2.71, "Rh–Pt": 2.71}, "neighbours": {"Rh": "10 Pt at 2.71 to 2.77 Å and 2 Zn at 2.74 Å [cuboctahedron]", "Pt1": "1 Zn at 2.68 Å, 3 Rh (2 at 2.72 and 1 at 2.76 Å) and 8 Pt at 2.73 to 2.91 Å [cuboctahedron]", "Pt2": "5 Pt (2 at 2.71, 2 at 2.73 and 1 at 2.80 Å), 4 Rh (1 at 2.71 and 3 at 2.76 Å) and 3 Zn (2 at 2.74 and 1 at 2.75 Å) [cuboctahedron]", "Pt3": "9 Pt at 2.74 to 2.80 Å and 3 Rh (1 at 2.76 and 2 at 2.77 Å) [cuboctahedron]", "Zn": "8 Pt (2 at 2.68, 4 at 2.74 and 2 at 2.75 Å) and 4 Rh at 2.74 Å [cuboctahedron]"}, "shortest_distances_of_other_pairs_Å": {"Rh–Rh": 3.88, "Zn–Zn": 3.88}, "lowest_mixture_of_other_formulas": [{"formula": "Pt5Zn", "space_group": "Cmmm", "share_of_atoms": 0.667, "formation_energy_eV_per_atom": -0.267, "structure_is_from": "Alexandria"}, {"formula": "Rh3Pt", "space_group": "I4/mmm", "share_of_atoms": 0.222, "formation_energy_eV_per_atom": -0.023, "structure_is_from": "the Materials Project"}, {"formula": "RhPt", "space_group": "I4_1/amd", "share_of_atoms": 0.111, "formation_energy_eV_per_atom": -0.029, "structure_is_from": "Alexandria"}], "energy_above_that_mixture_meV_per_atom": 37}, "run_times": {"relaxation_and_ground_state": ["The learned potential PET-MAD, first guess at the structure, which DFT may not use (9 atoms): 17 s on 4 vCPUs (AMD EPYC).", "r²SCAN single point, 3 runs (9 atoms): from 19 s (72 k-points, spin-polarised) to 42 s (240 k-points, spin-polarised, light settings) on 4 vCPUs (Intel Xeon), summing to 83 s.", "r²SCAN single point, 13 runs: from 10 s (9 atoms, 288 k-points, spin-polarised, light settings) to 91 s (18 atoms, 392 k-points, spin-polarised) on 16 vCPUs, summing to 6.1 min.", "r²SCAN relaxation, 5 runs: from 15 s (9 atoms, 288 k-points, 5 steps) to 58 s (9 atoms, 784 k-points, spin-polarised, 4 steps) on 16 vCPUs, summing to 3.0 min.", "r²SCAN single point (9 atoms, 240 k-points, spin-polarised, light settings): 6.7 min on 4 vCPUs (Intel Xeon).", "r²SCAN single point, 4 runs (18 atoms, spin-polarised, light settings): from 47 s (120 k-points) to 1.9 min (160 k-points) on 16 vCPUs, summing to 5.5 min.", "r²SCAN single point with band energies (9 atoms, 784 k-points, bands at 432 k-points, spin-polarised): 56 s on 16 vCPUs (Intel Xeon).", "r²SCAN single point with density of states (9 atoms, 144 k-points, 1,152-point k-mesh for the density of states, spin-polarised): 19 s on 16 vCPUs (Intel Xeon).", "r²SCAN+SOC single point with density of states (9 atoms, 144 k-points, 1,152-point k-mesh for the density of states): 2.0 min on 16 vCPUs (Intel Xeon).", "Together these used 5.3 vCPU-hours."]}}